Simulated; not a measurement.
{"formula": "Pb3Mn3(TeO6)(PO4)2", "space_group": "P321", "property": "phonon spectrum", "method": {"name": "harmonic phonons by finite displacements in r²SCAN+U", "program": "Our DFT code for the forces and phonopy 4.13 for the interpolation, with our own scripts for the force constants and sums", "known_error": "In our tests of r²SCAN, 11 of 136 crystals with a measured structure had an imaginary mode, and in 7 crystals whose lowest mode was at 20i to 73i cm⁻¹, VASP's lay within 9 cm⁻¹ of it."}, "notes": ["The force constants are from frozen waves at 6 distinct wavevectors, on a superlattice that is at least 10 Å across.", "Its magnetic state has less symmetry than its space group, as has any distortion that comes with it, which can split modes, and where it makes two kinds of one named point, the softer is listed.", "The LO–TO splitting is from Born charges and ε∞ found by perturbation theory in our DFT code with PBEsol+U, on the crystal as relaxed in PBEsol+U, with a U of 3.9 eV on Mn, so the longitudinal modes and the highest frequency are less sure than the rest.", "The optical frequencies at Γ are without the shift of the longitudinal modes.", "The zone's boundary is listed only where a wave doubles the cell.", "The forces are those of its calculated ferrimagnetic order at 0 K.", "A negative frequency is an imaginary one.", "The vibrations are calculated without spin–orbit coupling, which can shift them with such heavy atoms.", "The remaining notes are on the crystal's structure and ground state.", "In our tests on oxides, the gap in r²SCAN with a U missed measured ones by 0.5 eV on average, and was about as often too wide as too narrow.", "With spin–orbit coupling a gap in r²SCAN+U is usually too narrow, so it needn't be nearer the real one than the gap without.", "r²SCAN+U can choose the wrong magnetic order, or give one to a crystal that really has none."], "caution": "Some of these results are doubtful; see the notes after them.", "values": {"has_imaginary_modes": true, "most_imaginary_frequency_cm-1": -14, "most_imaginary_at": "M", "highest_frequency_cm-1": 1105, "optical_frequencies_at_gamma_cm-1": [21, 21, 46, 47, 47, 80, 80, 80, 87, 87, 91, 94, 97, 105, 105, 110, 125, 125, 151, 153, 153, 159, 197, 198, 208, 221, 221, 231, 243, 243, 260, 279, 279, 317, 317, 331, 417, 417, 431, 431, 462, 462, 477, 520, 520, 541, 541, 546, 572, 572, 579, 591, 609, 609, 625, 685, 686, 711, 939, 940, 979, 979, 991, 991, 1049, 1059], "highest_longitudinal_frequency_at_gamma_cm-1": 1095, "frequencies_at_zone_boundary_cm-1": {"M": [-14, 36, 38, 44, 44, 48, 54, 64, 69, 77, 80, 90, 93, 96, 97, 103, 104, 112, 116, 121, 137, 149, 151, 158, 159, 184, 193, 215, 215, 223, 230, 254, 258, 270, 275, 288, 318, 318, 330, 420, 424, 430, 433, 460, 461, 477, 525, 535, 543, 545, 562, 569, 575, 583, 590, 612, 623, 625, 686, 695, 711, 939, 939, 972, 980, 999, 1031, 1053, 1056], "A": [12, 12, 47, 48, 49, 60, 60, 70, 70, 72, 86, 94, 96, 96, 96, 98, 98, 121, 126, 126, 131, 141, 149, 150, 151, 151, 185, 219, 220, 224, 239, 248, 248, 267, 278, 278, 293, 338, 338, 420, 420, 434, 434, 453, 453, 515, 523, 523, 533, 547, 547, 554, 554, 578, 608, 612, 612, 663, 684, 684, 720, 939, 939, 970, 970, 996, 996, 1059, 1105], "L": [28, 39, 42, 49, 54, 56, 61, 64, 73, 78, 80, 88, 91, 93, 95, 100, 103, 104, 113, 133, 135, 141, 148, 152, 158, 162, 201, 211, 221, 227, 230, 245, 256, 261, 274, 281, 294, 338, 338, 419, 425, 430, 439, 452, 452, 512, 524, 525, 534, 546, 548, 550, 554, 586, 600, 612, 617, 652, 685, 687, 719, 939, 939, 973, 983, 987, 999, 1070, 1083]}, "dispersion_cm-1": {"(ζ, 0, 0)": {"ζ = 0": [0, 0, 0, 21, 37, 47, 47, 47, 80, 80, 81, 87, 91, 94, 96, 97, 105, 106, 110, 125, 146, 151, 153, 159, 164, 197, 207, 208, 221, 221, 231, 243, 255, 260, 279, 293, 317, 319, 331, 417, 420, 431, 432, 462, 463, 477, 520, 535, 541, 546, 553, 572, 579, 587, 591, 609, 622, 625, 686, 696, 711, 939, 940, 979, 982, 991, 1026, 1049, 1059], "ζ = 1/4*": [-14, 24, 31, 38, 40, 46, 47, 54, 77, 78, 82, 88, 90, 94, 96, 99, 104, 109, 114, 121, 145, 148, 153, 155, 164, 191, 201, 211, 217, 221, 231, 254, 256, 263, 276, 291, 317, 319, 331, 418, 423, 430, 433, 461, 462, 477, 523, 534, 542, 546, 557, 570, 581, 582, 591, 611, 623, 625, 686, 696, 711, 939, 940, 975, 981, 996, 1028, 1051, 1058], "ζ = 1/3*": [-14, 30, 36, 40, 45, 47, 49, 58, 75, 76, 81, 89, 91, 95, 98, 99, 104, 111, 116, 119, 142, 148, 153, 155, 163, 188, 198, 212, 216, 222, 231, 255, 256, 267, 275, 290, 318, 319, 330, 419, 424, 430, 433, 461, 462, 477, 524, 534, 543, 545, 560, 569, 579, 582, 591, 611, 623, 625, 686, 695, 711, 939, 940, 974, 980, 998, 1029, 1051, 1057], "ζ = 1/2": [-14, 36, 38, 44, 44, 48, 54, 64, 69, 77, 80, 90, 93, 96, 97, 103, 104, 112, 116, 121, 137, 149, 151, 158, 159, 184, 193, 215, 215, 223, 230, 254, 258, 270, 275, 288, 318, 318, 330, 420, 424, 430, 433, 460, 461, 477, 525, 535, 543, 545, 562, 569, 575, 583, 590, 612, 623, 625, 686, 695, 711, 939, 939, 972, 980, 999, 1031, 1053, 1056]}, "(ζ, ζ, 0)": {"ζ = 0": [0, 0, 0, 21, 37, 47, 47, 47, 80, 80, 81, 87, 91, 94, 96, 97, 105, 106, 110, 125, 146, 151, 153, 159, 164, 197, 207, 208, 221, 221, 231, 243, 255, 260, 279, 293, 317, 319, 331, 417, 420, 431, 432, 462, 463, 477, 520, 535, 541, 546, 553, 572, 579, 587, 591, 609, 622, 625, 686, 696, 711, 939, 940, 979, 982, 991, 1026, 1049, 1059], "ζ = 1/6*": [-14, 26, 34, 39, 44, 45, 49, 55, 75, 78, 81, 89, 91, 94, 96, 99, 104, 111, 114, 119, 144, 148, 152, 156, 164, 191, 200, 212, 215, 222, 228, 253, 260, 264, 275, 290, 317, 319, 330, 419, 423, 429, 434, 461, 462, 477, 524, 534, 542, 546, 558, 569, 580, 582, 591, 611, 622, 625, 686, 695, 711, 939, 940, 973, 984, 996, 1029, 1051, 1058], "ζ = 1/3*": [-12, 40, 40, 40, 47, 47, 61, 63, 63, 85, 86, 86, 96, 96, 97, 101, 107, 108, 119, 119, 130, 150, 155, 156, 160, 191, 191, 213, 213, 225, 225, 246, 270, 274, 274, 283, 318, 318, 330, 421, 425, 425, 437, 460, 461, 477, 531, 531, 542, 543, 568, 568, 569, 588, 588, 618, 618, 625, 690, 690, 711, 939, 939, 968, 992, 992, 1030, 1054, 1054], "ζ = 1/2": [-14, 36, 38, 44, 44, 48, 54, 64, 69, 77, 80, 90, 93, 96, 97, 103, 104, 112, 116, 121, 137, 149, 151, 158, 159, 184, 193, 215, 215, 223, 230, 254, 258, 270, 275, 288, 318, 318, 330, 420, 424, 430, 433, 460, 461, 477, 525, 535, 543, 545, 562, 569, 575, 583, 590, 612, 623, 625, 686, 695, 711, 939, 939, 972, 980, 999, 1031, 1053, 1056]}, "(0, 0, ζ)": {"ζ = 0": [0, 0, 0, 21, 21, 46, 47, 52, 80, 80, 80, 87, 87, 94, 97, 97, 105, 105, 121, 125, 125, 153, 153, 159, 179, 197, 198, 208, 221, 221, 240, 243, 243, 260, 279, 279, 317, 317, 331, 417, 417, 431, 431, 461, 462, 505, 520, 520, 541, 541, 546, 572, 572, 591, 596, 609, 609, 656, 685, 686, 711, 939, 940, 979, 979, 991, 991, 1059, 1095], "ζ = 1/4*": [-24, 27, 36, 49, 50, 53, 54, 62, 66, 82, 85, 86, 91, 97, 99, 100, 105, 113, 119, 121, 122, 138, 150, 155, 174, 183, 191, 207, 215, 222, 241, 244, 251, 259, 275, 282, 317, 328, 330, 416, 420, 431, 433, 453, 463, 509, 520, 522, 541, 541, 545, 558, 570, 580, 605, 607, 617, 659, 680, 689, 716, 938, 940, 973, 975, 994, 995, 1059, 1100], "ζ = 7/24*": [-25, 29, 38, 51, 51, 52, 58, 64, 67, 83, 84, 86, 92, 97, 97, 100, 104, 113, 119, 122, 126, 137, 147, 153, 171, 176, 190, 210, 217, 221, 241, 245, 251, 259, 275, 282, 313, 330, 332, 417, 419, 433, 433, 452, 462, 510, 521, 522, 539, 542, 546, 555, 568, 579, 606, 607, 617, 660, 680, 689, 717, 938, 940, 972, 974, 994, 996, 1059, 1101], "ζ = 1/2": [12, 12, 47, 48, 49, 60, 60, 70, 70, 72, 86, 94, 96, 96, 96, 98, 98, 121, 126, 126, 131, 141, 149, 150, 151, 151, 185, 219, 220, 224, 239, 248, 248, 267, 278, 278, 293, 338, 338, 420, 420, 434, 434, 453, 453, 515, 523, 523, 533, 547, 547, 554, 554, 578, 608, 612, 612, 663, 684, 684, 720, 939, 939, 970, 970, 996, 996, 1059, 1105]}}, "density_of_states": {"bin_width_cm-1": 100, "percent_of_modes": [22, 17, 14, 4, 9, 13, 8, 1, 0, 8, 4, 0], "percent_imaginary": 0.5}, "mean_frequency_cm-1": null, "zero_point_energy_meV_per_atom": null, "vibrational_entropy_J_per_K_mol_atoms": null, "isochoric_heat_capacity_J_per_K_mol_atoms": null}, "structure": {"cell": {"a": 8.538, "c": 5.342}, "sites": [["Pb", "3e", 0.3981, 0, 0], ["Mn", "3f", 0.7471, 0, 0.5], ["P", "2d", "1/3", "2/3", 0.439], ["Te", "1a", 0, 0, 0], ["O", "2d", "1/3", "2/3", 0.7243], ["O", "6g", 0.0874, 0.2125, 0.7933], ["O", "6g", 0.2121, 0.7379, 0.329]], "relaxed_in": "r²SCAN+U (U = 1.7 eV on Mn)", "starting_structure": "a calculated one from the Materials Project"}, "ground_state": {"method": "r²SCAN+U", "program": "our DFT code", "energy_above_hull_meV_per_atom": 5, "magnetic_order": "ferrimagnetic", "kind_of_order_is_decided_in_this_method": false}, "notes_on_the_results": {"notes": ["There are imaginary modes at 2 of the 6 wavevectors that were calculated. The lowest calculated mode is 14i cm⁻¹ at M. It has 72% of its kinetic energy on Pb and 19% on O. O moves furthest. So the crystal would probably distort at 0 K, unless zero-point motion prevents it. Heat can make such a structure stable, which harmonic phonons can't show. The interpolation between the waves goes down to 24i cm⁻¹, which may be its own error.", "The sums over the modes don't count as values, since they need every mode to be real. With every imaginary mode, which is 0.5% of all, taken as a real one of the same size, the sums over the zone give a mean frequency of 375 cm⁻¹, a zero-point energy of 69.7 meV per atom, and at 298 K an entropy of 24.7 and a heat capacity of 18.5 J/(K·mol of atoms). The lowest gap in the spectrum runs from 339 to 415 cm⁻¹.", "The dispersion's lines are in the reciprocal axes of the conventional cell, and run from Γ up to the wave that doubles the primitive cell. A point with * is interpolated, which is least sure for the lowest branches, and can make a real mode imaginary. At ζ = 0 the longitudinal modes have their shift for that direction. A mode with * that lies below the lowest calculated one may be the interpolation's own error. The moments make some equivalent directions unlike. Each line is only one of those, and its indices don't say which. Here the interpolation may well make the lowest modes too soft.", "The remaining notes are on the crystal's structure and ground state.", "The magnetic order is undecided, since the lowest states are too close to rank with confidence.", "The gap depends on the order: in r²SCAN+U and on the same k-points, another state, with opposed spins and no net moment, has a gap that is 0.08 eV wider."]}, "run_times": {"this_property": ["Our DFT code, r²SCAN+U single point, 317 runs (spin-polarised): from 18 s (23 atoms, 64 k-points) to 1.9 min (46 atoms, 32 k-points) on 16 vCPUs (AMD EPYC), summing to 4.7 h.", "Our DFT code, PBEsol+U single point (23 atoms, 36 k-points, spin-polarised): 25 s on 4 vCPUs (AMD EPYC).", "Our DFT code, PBEsol+U single point (23 atoms, 120 k-points, spin-polarised): 28 s on 16 vCPUs (AMD EPYC).", "Our DFT code, PBEsol+U relaxation (23 atoms, 36 k-points, spin-polarised, 6 steps): 27 s on 16 vCPUs (AMD EPYC).", "Our DFT code, PBEsol+U single point with band energies, 3 runs (23 atoms, 120 k-points, spin-polarised): from 40 s (bands at 37 k-points) to 48 s (bands at 77 k-points) on 16 vCPUs (AMD EPYC), summing to 2.2 min.", "Our DFT code, PBEsol+U DFPT permittivity and Born charges with their ground state (23 atoms, 48 k-points, further k-points of its own for the field's response, spin-polarised): 79 s on 16 vCPUs (AMD EPYC).", "phonopy, phonon spectrum and thermal properties from given force constants (23 atoms): 12 s on 4 vCPUs (AMD EPYC).", "phonopy, phonon density of states from given force constants (23 atoms): 6 s on 4 vCPUs (AMD EPYC).", "phonopy, phonon dispersion from given force constants (23 atoms): 2 s on 4 vCPUs (AMD EPYC).", "Together these used 76 vCPU-hours."]}}